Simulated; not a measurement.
{"formula": "NaLiZnF4", "space_group": "Cmcm", "property": "Bader charges", "method": {"name": "r²SCAN, with Bader's analysis of the density", "program": "our DFT code", "known_error": "In our tests on over 100 crystals, our DFT code's and VASP's mean charges of an element differed by 0.01 e in the median, and by about 0.3 e at most, in perchlorates, where our DFT code's match a calculation with all the electrons."}, "notes": ["A Bader charge is not an oxidation state: in a salt it's usually smaller, and in an alloy it also counts how the atoms share the space.", "Our own script averages the atoms' charges, and gives any maximum of the density on a bond between two like atoms of a non-metal or metalloid to those atoms.", "The remaining notes are on the crystal's structure and ground state.", "The gap of a halide in r²SCAN is typically 25 to 35% too narrow, by our tests."], "values": {"mean_charges_e": {"Na": 0.9, "Li": 0.91, "Zn": 1.46, "F": -0.82}, "mean_basin_volumes_Å3": {"Na": 7.8, "Li": 3.0, "Zn": 11.4, "F": 16.2}}, "structure": {"cell": {"a": 5.956, "b": 9.181, "c": 6.37}, "sites": [["Na", "4a", 0, 0, 0], ["Li", "4c", 0, 0.3503, 0.25], ["Zn", "4c", 0, 0.6499, 0.25], ["F", "8f", 0, 0.2466, 0.0046], ["F", "8g", 0.2265, 0.4974, 0.25]], "relaxed_in": "r²SCAN", "starting_structure": "a calculated one from the Alexandria database"}, "ground_state": {"method": "r²SCAN", "program": "our DFT code", "energy_above_hull_meV_per_atom": 80, "magnetic_order": "none"}, "run_times": {"this_property": ["Our DFT code, r²SCAN single point with Bader charges (14 atoms, 240 k-points): 14 s on 4 vCPUs (Intel Xeon)."]}}